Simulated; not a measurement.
{"formula": "La2GeSe", "space_group": "Pmmn", "property": "relaxed structure and formation energy", "method": {"name": "r²SCAN+rVV10", "program": "dft"}, "notes": ["A learned potential took the relaxation's first steps, and DFT finished it. No distortion of lower symmetry was looked for, except any that an order of spins or orbitals brings, so the crystal may be unstable against one.", "The hull is built from a list of measured and predicted phases of these elements, in the same method. Most of those were relaxed by a learned potential and then loosely by DFT, which in a few left the potential's cell as it was.", "A label such as La1 counts that element's sites, in the structure's order.", "The formation energy is relative to double hcp La, diamond Ge and trigonal Se."], "caution": "Some of these results are doubtful; see the notes after them.", "values": {"formation_energy_eV_per_atom": -1.675, "energy_above_hull_meV_per_atom": 11, "cohesive_energy_eV_per_atom": 5.48, "band_gap_eV": 0.0, "states_at_fermi_level_per_eV_per_atom": 0.15, "unenhanced_sommerfeld_coefficient_mJ_per_K2_per_mol_of_atoms": 0.35, "density_g_per_cm3": 6.01, "volume_Å3_per_atom": 29.64, "magnetic_order": "none", "dimensions_of_bonding": 3, "is_polar": false, "nearest_neighbours_Å": {"La–Ge": 3.01, "La–Se": 3.08}, "neighbours": {"La1": "4 Ge (2 at 3.08 and 2 at 3.11 Å) and 2 Se at 3.16 Å", "La2": "2 Ge at 3.01 Å and 4 Se (2 at 3.08 and 2 at 3.13 Å)", "Ge": "6 La (2 at 3.01, 2 at 3.08 and 2 at 3.11 Å) [octahedron]", "Se": "6 La (2 at 3.08, 2 at 3.13 and 2 at 3.16 Å) [SeLa₆ octahedron]"}, "lowest_mixture_of_other_formulas": [{"formula": "La3GeSe2", "space_group": "Immm", "share_of_atoms": 0.75, "formation_energy_eV_per_atom": -1.928, "structure_is_from": "OQMD"}, {"formula": "LaGe", "space_group": "Cmcm", "share_of_atoms": 0.25, "formation_energy_eV_per_atom": -0.961, "structure_is_from": "the Materials Project"}], "energy_above_that_mixture_meV_per_atom": 11}, "structure": {"origin_choice": 2, "cell": {"a": 4.384, "b": 6.159, "c": 8.783}, "sites": [["La", "2a", 0.25, 0.25, 0.1189], ["La", "2a", 0.25, 0.25, 0.6325], ["Ge", "2b", 0.25, 0.75, 0.1318], ["Se", "2b", 0.25, 0.75, 0.6219]], "relaxed_in": "r²SCAN+rVV10", "before_relaxation": {"source": "a calculated one from the Alexandria database", "space_group": "Pmmn", "origin_choice": 2, "cell": {"a": 4.394, "b": 6.174, "c": 8.804}, "sites": [["La", "2a", 0.25, 0.25, 0.1205], ["La", "2a", 0.25, 0.25, 0.6312], ["Ge", "2b", 0.25, 0.75, 0.1308], ["Se", "2b", 0.25, 0.75, 0.6222]]}}, "notes_on_the_results": {"notes": ["The states at the Fermi level are averaged over about 0.1 eV. Its bands overlap so little that this average may be what gives it most of them, so they and the Sommerfeld coefficient are only rough.", "Through its 2 Se, La1 shares an edge with 1 La, and corners with 8 La (La–Se–La 88 to 179°). Through its 4 Se, La2 shares edges with 5 La, and corners with 10 La (La–Se–La 89 to 179°). That count leaves out Ge.", "Another structure of this formula, one from Alexandria in space group C2/c, lies 10 meV per atom below the crystal. That structure has a formation energy of −1.685 eV per atom and 29.6 Å³ per atom, and is listed with 16 atoms in its primitive cell. On its own mesh of k-points, that structure's gap is zero in r²SCAN+rVV10.", "No lower state came from starting with parallel spins.", "It has no gap, as the valence and conduction bands overlap, by at least 0.19 eV.", "Its bands, in r²SCAN+rVV10, touch or overlap only slightly, and that functional can close a real gap."], "on_the_method": {"known_error": "On compounds with a large volume per atom in our tests, it missed measured formation enthalpies by 0.06 eV per atom and volumes by 1.7% on average. Its competing phases and elements may have used any of our builds. Put on one zero, their energies agreed within 0.13 meV per atom in nine of ten, but about one magnetic run in fifty ended in another state."}}, "run_times": {"relaxation_and_ground_state": ["The learned potential PET-MAD, first guess at the structure, which DFT may not use (8 atoms): 11 s on 4 vCPUs (AMD EPYC).", "r²SCAN+rVV10 single point, 5 runs (8 atoms): from 8 s (140 k-points, light settings) to 63 s (140 k-points, spin-polarised, light settings) on 4 vCPUs, summing to 1.9 min.", "r²SCAN+rVV10 relaxation (8 atoms, 144 k-points, 5 steps): 8 s on 16 vCPUs (AMD EPYC).", "r²SCAN+rVV10 single point with band energies, 3 runs (8 atoms, 210 k-points): from 9 s (bands at 49 k-points) to 19 s (bands at 547 k-points) on 16 vCPUs (AMD EPYC), summing to 39 s.", "r²SCAN+rVV10 single point with band energies (8 atoms, 210 k-points, bands at 35 k-points): 90 s on 4 vCPUs (Intel Xeon).", "Together these used 27 vCPU-minutes."]}}